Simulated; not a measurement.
{"formula": "SrPt5P2", "space_group": "Immm", "property": "optical response and colour of a metal", "method": {"name": "r²SCAN", "program": "dft", "known_error": "In our tests on 21 metals, its reflectance near 633 nm missed the measured one by 4 percentage points in the median, but by 19 to 28 in copper, TiN and AuAl₂, and in an earlier test by 38 in VN."}, "notes": ["The spectrum is that of independent particles, without local fields or spin–orbit coupling. The free electrons' damping isn't calculated, but taken as 0.1 eV. The transitions between bands are smeared by 0.1 eV, and their lifetimes, which would smooth peaks and dips, are left out.", "A reflectance is a flat surface's at normal incidence, and the colour is that of its mirror reflection in daylight. They and ε are means over polarisations. The film is free-standing and has that mean ε, and the sunlight is AM1.5G. The sphere is far smaller than the wavelength, and a value for a range is a mean over photon energy.", "The lowest plasmon is taken as the first energy at which ε₁ rises through zero with an ε₂ under 2, or under 5 if that zero is sharp. The strongest peak of energy loss can lie far higher. Over 8 eV ε₁ often grazes zero, so the plasmon can be many eV wide, and another zero could have counted. Its energy hasn't been tested against measurement."], "values": {"unscreened_plasma_energy_of_free_electrons_eV": 3.2, "least_unscreened_plasma_energy_over_polarisations_eV": 2.86, "polarisation_of_plasmon_and_onset": "along b", "lowest_plasmon_eV": 16.3, "interband_onset_eV": null, "reflectance_percent": {"450 nm": 44, "550 nm": 43, "633 nm": 47, "650 nm": 47}, "permittivity_at_633_nm": {"ε1": 0.99, "ε2": 15}, "interband_ε2": {"0.5 eV": 61, "0.75 eV": 41, "1 eV": 30, "1.25 eV": 21, "1.5 eV": 16, "2 eV": 14, "3 eV": 9.7, "5 eV": 7.2}, "colour_CIELAB": {"L*": 73, "a*": 1, "b*": 1, "C*": 2}, "sunlight_absorbed_by_an_opaque_piece_percent": 47, "daylight_through_a_10_nm_film_percent": 33, "width_of_hyperbolic_range_eV": 0.0, "absorption_of_a_small_sphere_in_water_um2_per_um3": {"400 to 700 nm": 18, "700 to 1350 nm": 7.3}, "mean_interband_ε2_from_800_to_2500_nm": 32}, "structure": {"cell": {"a": 4.166, "b": 6.915, "c": 9.468}, "sites": [["Sr", "2a", 0, 0, 0], ["Pt", "2d", 0.5, 0, 0.5], ["Pt", "8l", 0, 0.2031, 0.3481], ["P", "4j", 0.5, 0, 0.2541]], "relaxed_in": "r²SCAN", "starting_structure": "a calculated one from the Alexandria database"}, "ground_state": {"method": "r²SCAN", "program": "dft", "energy_above_hull_meV_per_atom": 101, "magnetic_order": "none"}, "notes_on_the_results": {"notes": ["The free electrons' plasma energy is 3.20 eV (2.9 along a, 3.4 along b and 3.3 along c). The plasmon is given for light polarised along b, where the crystal conducts best. That polarisation's ε₁ first rises through zero at 1.74 eV, but with an ε₂ of 15 that is too damped to count as a plasmon. The lowest zero that is sharp, or has little loss, is the plasmon at 16.30 eV.", "For light polarised along b, the ε₂ of the transitions between bands is already over 1 at 0.3 eV, the lowest energy that is looked at, so no onset is given. A clear window, in which it stays under 1 just above the plasmon, is looked for only where the plasmon lies under 5 eV.", "At 633 nm, by axis, ε is 3.4 + 12i along a, 1.0 + 15i along b and −1.5 + 16i along c. Depending on the polarisation, it reflects 42% along a, 48% along b and 52% along c, a contrast of 10 points.", "The absorption of a small sphere of it in water has no strong, clear peak between 0.5 and 5 eV, but rises to 48 μm² per μm³ by 5 eV. The sphere's plasmon needs ε₁ near −3.5 and a small ε₂.", "From 1.41 eV to 2.20 eV, ε₁ is negative for one polarisation and positive for another, and that is the widest of several such stretches. But to count as hyperbolic it has to be larger in size than ε₂ in both, and no such range is 0.05 eV wide. Within that stretch it comes nearest at 1.57 eV, where ε is 3.7 + 13i along a, −4.6 + 15i along b and −2.2 + 18i along c."]}, "run_times": {"this_property": ["r²SCAN single point with independent-particle optics (8 atoms, 540 k-points, 270-point k-mesh for the optics, 127 bands, k·p interpolation between the k-points): 2.6 min on 4 vCPUs (Intel Xeon)."]}}